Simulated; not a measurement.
{"formula": "NpO2(IO3)", "space_group": "Pna2_1", "property": "Mössbauer parameters", "of": {"nucleus": "237Np"}, "method": {"name": "r²SCAN", "program": "dft", "known_error": "In our tests its isomer shifts missed 6 measured ones by 6 mm/s on average, of a range of 92."}, "notes": ["The parameters are for atoms at rest. They are calculated with harder PAW data than usual. Velocities are for the γ ray of 59.54 keV. The coupling is eQVzz, for the ground level's tabulated quadrupole moment Q of +3886 mb (Stone, IAEA, INDC(NDS)-0833, 2021).", "The isomer shift is against NpAl₂, from the density at the nucleus by a straight line that is fitted to the measured shifts of 6 sites. So few sites, of which only one is in a metal, make the known error itself unsure. The one of Np(VI) was missed by 16 mm/s when it was left out of the fit. We haven't compared this nucleus's calculated couplings with measured ones.", "Spin–orbit coupling is left out, which can move the gradients at and beside Np and I. In our tests it moved some heavy elements' by next to nothing, and Bi's in Bi₂Se₃ by over half.", "The gradients are those of the magnetic state, whose order, uneven filling of the orbitals or slight distortion can give a site a gradient or an asymmetry that the structure's symmetry forbids.", "The remaining notes are on the crystal's structure and ground state.", "A partly filled 5f shell has several states in r²SCAN, and a calculation can end in one that is up to 0.1 eV per atom above the lowest, with another gap and another ranking of the magnetic orders.", "The ground state's moments on neptunium are the spins alone, without the orbital moments that spin–orbit coupling brings. The real moments on neptunium, and their order, may be quite different, or they may vanish.", "r²SCAN puts the filled 5f levels of neptunium too high and the empty ones too low, so the real gap may be much wider than r²SCAN's, as it was by 1.5 to 2 eV in our tests of three dioxides.", "With spin–orbit coupling a gap in r²SCAN is usually too narrow, so it needn't be nearer the real one than the gap without.", "r²SCAN can choose the wrong magnetic order, or give one to a crystal that really has none."], "caution": "The crystal's structure or ground state is in some doubt; see the notes after the results.", "values": {"sites": {"Np": {"isomer_shift_mm_per_s": -24, "quadrupole_coupling_mm_per_s": null}}}, "structure": {"cell": {"a": 13.911, "b": 6.029, "c": 5.582}, "sites": [["Np", "4a", 0.0296, 0.249, 0], ["I", "4a", 0.2184, 0.509, 0.491], ["O", "4a", 0.0126, 1.0062, 0.1931], ["O", "4a", 0.0459, 0.49, 0.7896], ["O", "4a", 0.141, 0.7395, 0.4189], ["O", "4a", 0.1739, 0.3133, 0.2701], ["O", "4a", 0.176, 0.1012, 0.83]], "relaxed_in": "r²SCAN", "starting_structure": "a measured one from the Crystallography Open Database"}, "ground_state": {"method": "r²SCAN", "program": "dft", "energy_above_hull_meV_per_atom": 2, "magnetic_order": "ferromagnetic", "kind_of_order_is_decided_in_this_method": false}, "notes_on_the_results": {"notes": ["At Np the calculation gives a quadrupole coupling eQVzz of +84.86 mm/s, from Vzz = +43.4 towards a neighbouring O and η = 0.43, with Vzz in 10²¹ V/m².", "No quadrupole coupling is given as a value, since the f shell may be partly filled, and this calculation can't be relied on for which of its orbitals are filled.", "No hyperfine field is given, since at Np it usually comes mostly from the 5f electrons' orbital moment, which needs spin–orbit coupling.", "The remaining notes are on the crystal's structure and ground state.", "The magnetic order is undecided, since the lowest states are too close to rank with confidence."]}, "run_times": {"this_property": ["r²SCAN single point with electric field gradients (28 atoms, 80 k-points, spin-polarised, 800 eV cutoff): 7.2 min on 16 vCPUs (AMD EPYC)."]}}